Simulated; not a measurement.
{"formula": "PdTe2Se2", "space_group": "C2/m", "property": "orbital make-up of the electronic states", "method": {"name": "r²SCAN+rVV10, with Löwdin's projections of the states", "program": "our DFT code", "known_error": "In our tests on 61 crystals, our DFT code and VASP agreed within 0.05 eV on a centre and 1 point on a share nine times in ten, but another choice of orbitals often changes a share by 10 to 60% of itself, and typically moves a centre by 0.1 eV, or by 0.3 for an early metal's d and 0.7 for a metal's p."}, "notes": ["Our DFT code projects the states on free atoms' orbitals, made orthogonal by Löwdin's method, and our own script averages over energy, so counts and shares are approximate.", "A shell's centre is the mean energy of the middle 80% of its filled states, over all its element's atoms, and its marks are the means around their 10% and 90% points. Its count includes its share of the bonds, so a formally empty shell has one too.", "Energies are from the Fermi level, and states are counted down to −12 eV, or −17 for Te 5s, Te 5p and Se 4p. A shell may have gaps between its marks, so its centre is a mean and needn't be a level. Weight in a distant band can pull a mark far out, and the centre too.", "Densities of states are of both spins, and are converged to about 5%, except beside narrow peaks and in dips. Those at the Fermi level are averaged over about 0.1 eV, so beside a steep edge they take in its tail.", "The rest of the states lies in shells that aren't named, such as most elements' outer s, or in no orbital, as between the atoms. Most metals' empty p shells aren't projected on, so their neighbours' counts and shares take in part of that weight.", "These states are calculated without spin–orbit coupling, which would split Se 4p and Te 5p."], "structure": {"cell": {"a": 10.279, "b": 4.048, "c": 6.582, "beta": 96.79}, "sites": [["Pd", "2a", 0, 0, 0], ["Te", "4i", 0.3881, 0, 0.7686], ["Se", "4i", 0.145, 0, 0.7142]], "relaxed_in": "r²SCAN+rVV10", "starting_structure": "a calculated one from the Alexandria database"}, "values": {"filled_shells": {"Pd 4d": {"electrons_per_atom": 9.1, "centre_eV": -3.91, "lower_mark_eV": -5.5, "upper_mark_eV": -2.1}, "Te 5s": {"electrons_per_atom": 1.9, "centre_eV": -11.66, "lower_mark_eV": -14.3, "upper_mark_eV": -6.2}, "Te 5p": {"electrons_per_atom": 3.8, "centre_eV": -3.56, "lower_mark_eV": -6.9, "upper_mark_eV": -1.1}, "Se 4p": {"electrons_per_atom": 4.4, "centre_eV": -3.05, "lower_mark_eV": -6.3, "upper_mark_eV": -1.0}}, "states_at_the_fermi_level_per_eV_per_atom": 0.37, "mean_states_per_eV_per_atom_in_ranges_from_the_fermi_level": {"−1.5 to 0 eV": 0.51, "−0.3 to 0 eV": 0.27, "0 to 0.3 eV": 0.5, "0 to 1.5 eV": 0.5}, "shares_at_the_fermi_level_percent": {"Te 5p": 40, "Se 4p": 32, "Pd 4d": 19, "Te 5s": 3, "the rest": 6}, "states_at_the_fermi_level_per_eV_per_atom_of_its_element": {"Pd 4d": 0.36, "Te 5s": 0.025, "Te 5p": 0.38, "Se 4p": 0.3}}, "ground_state": {"method": "r²SCAN+rVV10", "program": "our DFT code", "energy_above_hull_meV_per_atom": 76, "magnetic_order": "none"}, "notes_on_the_results": {"notes": ["Within 1.5 eV of the Fermi level the density of states, per eV and atom and averaged over about 0.1 eV, is highest (0.97) at −1.45 eV. Within 1.5 eV of the Fermi level it is lowest (0.22) at −0.30 eV."]}, "run_times": {"this_property": ["Our DFT code, r²SCAN+rVV10 single point with density of states (5 atoms, 600 k-points, 3,240-point k-mesh for the density of states): 36 s on 16 vCPUs (Intel Xeon)."]}}